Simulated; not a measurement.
{"formula": "La4AuSn", "space_group": "P2_1/m", "property": "Bader charges", "method": {"name": "r²SCAN, with Bader's analysis of the density", "program": "our DFT code", "known_error": "In our tests on over 100 crystals, our DFT code's and VASP's mean charges of an element differed by 0.01 e in the median, and by about 0.3 e at most, in perchlorates, where our DFT code's match a calculation with all the electrons."}, "notes": ["Sites are numbered by element in the order of the structure's list, and are given only where an element's atoms differ by 0.05 e or more.", "A Bader charge is not an oxidation state: in a salt it's usually smaller, and in an alloy it also counts how the atoms share the space.", "Our own script averages the atoms' charges, and gives any maximum of the density on a bond between two like atoms of a non-metal or metalloid to those atoms.", "Electrons between the atoms, as in an electride, count as an atom's unless the density has a maximum there.", "The values leave out spin–orbit coupling."], "caution": "The crystal's structure or ground state is in some doubt; see the notes after the results.", "structure": {"cell": {"a": 5.641, "b": 7.272, "c": 9.295, "beta": 98.51}, "sites": [["La", "2e", 0.1814, 0.25, 0.0492], ["La", "2e", 0.7834, 0.25, 0.6264], ["La", "4f", 0.3119, 0.526, 0.7235], ["Au", "2e", 0.6635, 0.25, 0.9467], ["Sn", "2e", 0.2261, 0.25, 0.4119]], "relaxed_in": "r²SCAN", "starting_structure": "a calculated one from the Alexandria database"}, "values": {"mean_charges_e": {"La": 0.95, "Au": -1.95, "Sn": -1.86}, "charges_of_unlike_sites_e": {"La1": 1.18, "La2": 0.92, "La3": 0.85}, "mean_basin_volumes_Å3": {"La": 27.7, "Au": 37.0, "Sn": 40.7}}, "ground_state": {"method": "r²SCAN", "program": "our DFT code", "energy_above_hull_meV_per_atom": 55, "magnetic_order": "ferrimagnetic", "kind_of_order_is_decided_in_this_method": false}, "notes_on_the_results": {"notes": ["The remaining notes are on the crystal's structure and ground state.", "The magnetic order is undecided, since the lowest states are too close to rank with confidence. DFT often gives a metal weak moments that the real one lacks, so this one's may not be real."]}, "run_times": {"this_property": ["Our DFT code, r²SCAN single point with Bader charges (12 atoms, 270 k-points, spin-polarised): 1.7 min on 16 vCPUs (Intel Xeon)."]}}